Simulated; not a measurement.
{"formula": "Fe2Ni5Pt5", "space_group": "C2/m", "property": "electric field gradients and quadrupole couplings", "method": {"name": "r²SCAN", "program": "our DFT code", "known_error": "These runs use our DFT code's usual PAW data, as the ground state did."}, "notes": ["The gradients are for atoms at rest. Vzz is the tensor's principal value of largest size. A coupling is the size of eQVzz/h, for the isotope's tabulated quadrupole moment Q (Stone, IAEA, INDC(NDS)-0833, 2021). A site's number counts its element's sites in the structure's order.", "Spin–orbit coupling is left out, which can move the gradients at and beside Pt. In our tests it moved some heavy elements' by next to nothing, and Bi's in Bi₂Se₃ by over half.", "The gradients are those of the magnetic state, whose order, uneven filling of the orbitals or slight distortion can give a site a gradient or an asymmetry that the structure's symmetry forbids. Where it makes a site's atoms differ, the largest is given. An NQR line leaves out the hyperfine field of that order, which would split it.", "The remaining notes are on the crystal's structure and ground state.", "r²SCAN puts the magnetic metals Cr, Fe and Co too low in energy beside many of their compounds, so one that has been made can seem unstable, most of all where that element is among its competing phases.", "r²SCAN can give a metal moments that are too large, or that the real one lacks, and can choose the wrong order."], "caution": "Some of these results are doubtful; see the notes after them.", "structure": {"cell": {"a": 11.457, "b": 3.689, "c": 8.329, "beta": 117.49}, "sites": [["Fe", "4i", 0.3412, 0, 0.005], ["Ni", "2a", 0, 0, 0], ["Ni", "4i", 0.0869, 0, 0.7622], ["Ni", "4i", 0.1665, 0, 0.4988], ["Pt", "2d", 0, 0.5, 0.5], ["Pt", "4i", 0.2516, 0, 0.2395], ["Pt", "4i", 0.4194, 0, 0.7526]], "relaxed_in": "r²SCAN", "starting_structure": "a calculated one from the Alexandria database"}, "values": {"sites": {"Fe": {"Vzz_1e21_V_per_m2": -1.99, "asymmetry": 0.01}, "Ni1": {"Vzz_1e21_V_per_m2": 1.51, "asymmetry": 0.21, "isotope": "61Ni", "quadrupole_coupling_size_MHz": 5.93, "highest_NQR_line_MHz": 2.99}, "Ni2": {"Vzz_1e21_V_per_m2": 1.56, "asymmetry": 0.76, "isotope": "61Ni", "quadrupole_coupling_size_MHz": 6.11, "highest_NQR_line_MHz": 3.33}, "Ni3": {"Vzz_1e21_V_per_m2": 2.36, "asymmetry": 0.74, "isotope": "61Ni", "quadrupole_coupling_size_MHz": 9.24, "highest_NQR_line_MHz": 5.03}, "Pt1": {"Vzz_1e21_V_per_m2": 8.51, "asymmetry": 0.35, "Vzz_axis": "along b"}, "Pt2": {"Vzz_1e21_V_per_m2": -4.79, "asymmetry": 0.61, "Vzz_axis": "at 74° to its shortest bond (to Fe)"}, "Pt3": {"Vzz_1e21_V_per_m2": -5.91, "asymmetry": 0.21, "Vzz_axis": "at 68° to its shortest bond (to Fe)"}}}, "ground_state": {"method": "r²SCAN", "program": "our DFT code", "energy_above_hull_meV_per_atom": 46, "magnetic_order": "ferromagnetic"}, "notes_on_the_results": {"notes": ["By Löwdin's projections in our DFT code, Pt1's d orbitals hold 9.05 electrons, and dxy + dx²−y² − (dxz + dyz)/2 − dz² is −0.09, with z along the axis of Vzz; Pt2's d orbitals hold 9.05 electrons, and dxy + dx²−y² − (dxz + dyz)/2 − dz² is +0.05, with z along the axis of Vzz; Pt3's d orbitals hold 9.05 electrons, and dxy + dx²−y² − (dxz + dyz)/2 − dz² is +0.02, with z along the axis of Vzz. These counts move charge from anions to cations, so they compare only between sites with like neighbours, and to about 0.03 electron. A positive imbalance makes Vzz more positive, but uneven p orbitals, which aren't counted, often outweigh it.", "The gradient at Pt1, Pt2 and Pt3 is what is left of large parts that cancel.", "The gradient at Ni1, Ni2 and Ni3 is less sure than the known error says. In our repeats of gradients over 0.3 × 10²¹ V/m² that passed our other checks, our DFT code's and VASP's sizes differed by over a quarter at 17 of 48 sites of Ni, against 4% of the sites of most other elements.", "At Fe, Ni1, Ni2 and Ni3, a coarser mesh of k-points may change the gradient by up to a quarter, or by 0.04 × 10²¹ V/m² where it is small.", "We haven't compared a gradient at Pt1, Pt2 and Pt3 with measurement, so the known error doesn't cover it."]}, "run_times": {"this_property": ["Our DFT code, r²SCAN single point with electric field gradients (12 atoms, 1,152 k-points, spin-polarised): 5.6 min on 16 vCPUs (Intel Xeon).", "Our DFT code, r²SCAN single point with electric field gradients on a coarser k-mesh as a check (12 atoms, 675 k-points, spin-polarised): 2.5 min on 16 vCPUs (Intel Xeon).", "Our DFT code, r²SCAN single point (12 atoms, 675 k-points, spin-polarised): 71 s on 16 vCPUs (AMD EPYC).", "Together these used 2.5 vCPU-hours."]}}